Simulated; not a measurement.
{"formula": "HfTiNbRh", "space_group": "P4mm", "property": "electric field gradients and quadrupole couplings", "method": {"name": "r²SCAN", "program": "dft", "known_error": "In our tests on 74 crystals, 83 quadrupole couplings of various elements lay typically 10% from the measured ones, and within 25% four times in five, though small ones can be far off."}, "notes": ["The gradients are for atoms at rest. Vzz is the tensor's principal value of largest size. A coupling is the size of eQVzz/h, for the isotope's tabulated quadrupole moment Q (Stone, IAEA, INDC(NDS)-0833, 2021).", "Spin–orbit coupling is left out, which can move the gradients at and beside Hf. In our tests it moved some heavy elements' by next to nothing, and Bi's in Bi₂Se₃ by over half."], "caution": "Some of these results are doubtful; see the notes after them.", "structure": {"cell": {"a": 3.195, "c": 6.752}, "sites": [["Hf", "1a", 0, 0, 0], ["Ti", "1a", 0, 0, 0.4722], ["Nb", "1b", 0.5, 0.5, 0.723], ["Rh", "1b", 0.5, 0.5, 0.2448]], "relaxed_in": "r²SCAN", "starting_structure": "a calculated one from the Alexandria database"}, "values": {"sites": {"Hf": {"Vzz_1e21_V_per_m2": 2.37, "asymmetry": 0.0, "isotope": "177Hf", "quadrupole_coupling_size_MHz": 193, "highest_NQR_line_MHz": 41.4}, "Ti": {"Vzz_1e21_V_per_m2": 0.17, "asymmetry": 0.0, "isotope": "49Ti", "quadrupole_coupling_size_MHz": 0.995, "highest_NQR_line_MHz": 0.213}, "Nb": {"Vzz_1e21_V_per_m2": 7.81, "asymmetry": 0.0, "Vzz_axis": "along c", "isotope": "93Nb", "quadrupole_coupling_size_MHz": 60.4, "highest_NQR_line_MHz": 10.1}, "Rh": {"Vzz_1e21_V_per_m2": -5.58, "asymmetry": 0.0}}}, "ground_state": {"method": "r²SCAN", "program": "dft", "energy_above_hull_meV_per_atom": 65, "magnetic_order": "none"}, "notes_on_the_results": {"notes": ["By Löwdin's projections, Nb's d orbitals hold 4.48 electrons, and dxy + dx²−y² − (dxz + dyz)/2 − dz² is −0.05, with z along the axis of Vzz. These counts move charge from anions to cations, so they compare only between sites with like neighbours, and to about 0.03 electron. A positive imbalance makes Vzz more positive, but uneven p orbitals, which aren't counted, often outweigh it.", "At Hf, Ti and Rh, a coarser mesh of k-points may change the gradient by up to a quarter, or by 0.04 × 10²¹ V/m² where it is small."]}, "run_times": {"this_property": ["r²SCAN single point with electric field gradients (4 atoms, 14,256 k-points): 29 s on 16 vCPUs (AMD EPYC).", "r²SCAN single point with electric field gradients (4 atoms, 5,776 k-points): 26 s on 4 vCPUs (AMD EPYC).", "r²SCAN single point (4 atoms, 3,072 k-points): 34 s on 4 vCPUs (AMD EPYC).", "Together these used 12 vCPU-minutes."]}}